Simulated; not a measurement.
{"formula": "Ba2AuS3", "space_group": "Immm", "property": "electric field gradients and quadrupole couplings", "method": {"name": "r²SCAN+rVV10", "program": "dft", "known_error": "These runs use's own PAW data, which differ from the ground state's."}, "notes": ["The gradients are for atoms at rest. Vzz is the tensor's principal value of largest size. A coupling is the size of eQVzz/h, for the isotope's tabulated quadrupole moment Q (Stone, IAEA, INDC(NDS)-0833, 2021). A site's number counts its element's sites in the structure's order.", "Spin–orbit coupling is left out, which can move the gradients at and beside Au. In our tests it moved some heavy elements' by next to nothing, and Bi's in Bi₂Se₃ by over half."], "caution": "Some of these results are doubtful; see the notes after them.", "structure": {"cell": {"a": 4.267, "b": 5.01, "c": 15.538}, "sites": [["Ba", "4i", 0, 0, 0.3554], ["Au", "2a", 0, 0, 0], ["S", "2d", 0.5, 0, 0.5], ["S", "4i", 0, 0, 0.1548]], "relaxed_in": "r²SCAN+rVV10", "starting_structure": "a guess, made by putting other elements into another crystal's structure, and relaxing or resizing it with learned potentials"}, "values": {"sites": {"Ba": {"Vzz_1e21_V_per_m2": -1.71, "asymmetry": 0.31, "isotope": "137Ba", "quadrupole_coupling_size_MHz": 9.74, "highest_NQR_line_MHz": 4.95}, "Au": {"Vzz_1e21_V_per_m2": 31.3, "asymmetry": 0.59, "Vzz_axis": "along a", "isotope": "197Au", "quadrupole_coupling_size_MHz": 414, "highest_NQR_line_MHz": 219}, "S1": {"Vzz_1e21_V_per_m2": 19.1, "asymmetry": 0.28, "isotope": "33S", "quadrupole_coupling_size_MHz": 32.1, "highest_NQR_line_MHz": 16.2}, "S2": {"Vzz_1e21_V_per_m2": 12.1, "asymmetry": 0.08, "isotope": "33S", "quadrupole_coupling_size_MHz": 20.3, "highest_NQR_line_MHz": 10.2}}}, "ground_state": {"method": "r²SCAN+rVV10", "program": "dft", "energy_above_hull_meV_per_atom": 0, "magnetic_order": "none"}, "notes_on_the_results": {"notes": ["By Löwdin's projections in the DFT code, Au's d orbitals hold 9.51 electrons, and dxy + dx²−y² − (dxz + dyz)/2 − dz² is −0.26, with z along the axis of Vzz. These counts move charge from anions to cations, so they compare only between sites with like neighbours, and to about 0.03 electron. A positive imbalance makes Vzz more positive, but uneven p orbitals, which aren't counted, often outweigh it.", "The gradient at Au is less sure than the known error says. Those of linear gold(I) were 11 to 38% too small, and those of square-planar gold(III) up to 1.9 mm/s off, most of all where the measured one is near zero.", "At Ba, S1 and S2, a coarser mesh of k-points may change the gradient by up to a quarter, or by 0.04 × 10²¹ V/m² where it is small."]}, "run_times": {"this_property": ["r²SCAN+rVV10 single point with electric field gradients (6 atoms, 2,560 k-points): 59 s on 4 vCPUs (Intel Xeon).", "r²SCAN+rVV10 single point with electric field gradients on a coarser k-mesh as a check (6 atoms, 1,125 k-points): 33 s on 4 vCPUs (Intel Xeon).", "r²SCAN+rVV10 single point (6 atoms, 576 k-points): 20 s on 4 vCPUs (AMD EPYC).", "Together these used 7.5 vCPU-minutes."]}}